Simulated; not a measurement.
{"formula": "Zn2Mn3O8", "space_group": "Pmn2_1", "property": "relaxed structure and formation energy", "method": {"name": "r²SCAN+U (U = 1.7 eV on Mn)", "program": "dft", "known_error": "On oxides and halides with a U in our tests, it missed measured formation enthalpies by 0.03 eV per atom and volumes by 1% on average. Its competing phases and elements may have used any of our builds. Put on one zero, their energies agreed within 0.13 meV per atom in nine of ten, but about one magnetic run in fifty ended in another state."}, "notes": ["A learned potential took the relaxation's first steps, and DFT finished it. No distortion of lower symmetry was looked for, except any that an order of spins or orbitals brings, so the crystal may be unstable against one.", "The hull is built from a list of measured and predicted phases of these elements, in the same method. Most of those were relaxed by a learned potential and then loosely by DFT, which in a few left the potential's cell as it was.", "The energies of the metals with a U, and of O₂, F₂ and Cl₂, each have a shift that is fitted to measured formation enthalpies.", "A label such as Zn1 counts that element's sites, in the structure's order.", "The formation energy is relative to hcp Zn, Mn's fitted energy and O₂'s fitted energy.", "In our tests on oxides, the gap in r²SCAN with a U missed measured ones by 0.5 eV on average, and was about as often too wide as too narrow.", "r²SCAN+U can choose the wrong magnetic order, or give one to a crystal that really has none."], "structure": {"cell": {"a": 5.754, "b": 4.926, "c": 9.307}, "sites": [["Zn", "2a", 0, 0.1661, 0], ["Zn", "2a", 0, 0.1698, 0.3922], ["Mn", "2a", 0, 0.8267, 0.6797], ["Mn", "4b", 0.2412, 0.6629, 0.1812], ["O", "2a", 0, 0.1611, 0.7877], ["O", "2a", 0, 0.4973, 0.5745], ["O", "2a", 0, 0.5372, 0.0676], ["O", "2a", 0, 0.8067, 0.2885], ["O", "4b", 0.221, 0.0196, 0.562], ["O", "4b", 0.2366, 0.6581, 0.7848]], "relaxed_in": "r²SCAN+U (U = 1.7 eV on Mn)", "before_relaxation": {"source": "a guess, made by putting other elements into another crystal's structure, and relaxing or resizing it with learned potentials", "space_group": "Pmn2_1", "cell": {"a": 5.736, "b": 4.919, "c": 9.331}, "sites": [["Zn", "2a", 0, 0.1592, 0], ["Zn", "2a", 0, 0.1663, 0.3947], ["Mn", "2a", 0, 0.8325, 0.6815], ["Mn", "4b", 0.2414, 0.6559, 0.1828], ["O", "2a", 0, 0.1667, 0.7889], ["O", "2a", 0, 0.5056, 0.5761], ["O", "2a", 0, 0.5307, 0.0692], ["O", "2a", 0, 0.801, 0.2894], ["O", "4b", 0.221, 0.0261, 0.5642], ["O", "4b", 0.2365, 0.6648, 0.786]]}}, "values": {"formation_energy_eV_per_atom": -1.84, "energy_above_hull_meV_per_atom": 0, "band_gap_eV": 1.87, "gap_is_direct": true, "least_direct_gap_eV": 1.87, "density_g_per_cm3": 5.33, "volume_Å3_per_atom": 10.15, "magnetic_order": "ferromagnetic", "kind_of_order_is_decided_in_this_method": true, "net_moment_μB_per_formula_unit": 9.0, "dimensions_of_bonding": 3, "is_polar": true, "nearest_neighbours_Å": {"Mn–O": 1.85, "Zn–O": 1.93}, "neighbours": {"Zn1": "4 O (1 at 1.93, 2 at 1.94 and 1 at 1.98 Å) [ZnO₄ tetrahedron]", "Zn2": "6 O at 2.00 to 2.34 Å [ZnO₆ octahedron, uneven bonds, angles 72 to 98°]", "Mn1 and Mn2": "6 O at 1.85 to 1.99 Å [MnO₆ octahedron, angles 81 to 98°]", "O1": "3 Mn (1 at 1.93 and 2 at 1.99 Å) and 1 Zn at 1.98 Å", "O2": "3 Mn (1 at 1.89 and 2 at 1.96 Å) and 1 Zn at 2.34 Å", "O3, O4 and O6": "2 Mn at 1.85 to 1.87 Å and 1 Zn at 1.93 to 2.03 Å", "O5": "2 Mn at 1.93 Å and 2 Zn at 1.94 and 2.16 Å"}, "shortest_distances_of_other_pairs_Å": {"Mn–Mn": 2.78, "Zn–Mn": 3.16, "Zn–Zn": 3.47}, "lowest_mixture_of_other_formulas": [{"formula": "ZnMnO3", "space_group": "R-3", "share_of_atoms": 0.769, "formation_energy_eV_per_atom": -1.822, "structure_is_from": "the Materials Project"}, {"formula": "MnO2", "space_group": "P4_2/mnm", "share_of_atoms": 0.231, "formation_energy_eV_per_atom": -1.836, "structure_is_from": "the Materials Project"}], "energy_above_that_mixture_meV_per_atom": -15}, "measured": ["Measured on Mn3Zn2O8 (ordered spinel): density 5.06 g/cm³ (X-ray density)."], "notes_on_the_results": {"notes": ["Through its 4 O, Zn1 shares corners with 2 Zn (Zn–O–Zn 116°) and 9 Mn. Through its 6 O, Zn2 shares edges with 3 Mn, and corners with 2 Zn (Zn–O–Zn 116°) and 7 Mn. Through its 6 O, Mn1 shares edges with 1 Zn and 4 Mn, and corners with 6 Zn. Through its 6 O, Mn2 shares edges with 1 Zn and 4 Mn, and corners with 5 Zn.", "Another structure of this formula, one from the Materials Project in space group C2/m, lies 9 meV per atom above the crystal.", "The relaxed crystal is itself among the listed phases, one built by analogy with a form of Co₂Mn₃O₈.", "Occupations of the d shells' natural orbitals, out of 1 for each spin, with U = 1.7 eV on Mn: Mn1, majority 0.99 × 3, 0.51, 0.48 and minority 0.33, 0.32, 0.15, 0.10 × 2; Mn2, majority 0.99 × 3, 0.50, 0.48 and minority 0.32, 0.31, 0.14, 0.13, 0.10.", "The band gap is direct, at a point near k = (0, 0.37, 0). Both edges of the gap belong to the majority spin. The conduction bands are as low at a point near k = (0.4, 0.33, 0), to within 0.01 eV. Here k is in the reciprocal axes of the conventional cell."]}, "run_times": {"relaxation_and_ground_state": ["The learned potential PET-OMat, first guess at the structure, which DFT may not use (26 atoms): 10 s on 4 vCPUs (AMD EPYC).", "r²SCAN+U single point, 17 runs: from 16 s (26 atoms, 24 k-points, spin-polarised, light settings) to 42 s (26 atoms, 36 k-points, spin-polarised) on 4 vCPUs (AMD EPYC), summing to 6.6 min.", "r²SCAN+U single point, 14 runs (spin-polarised): from 9 s (26 atoms, 24 k-points, light settings) to 86 s (52 atoms, 84 k-points) on 16 vCPUs, summing to 5.0 min.", "r²SCAN+U relaxation (26 atoms, 36 k-points, spin-polarised, 7 steps): 26 s on 16 vCPUs (AMD EPYC).", "r²SCAN+U single point with band energies, 2 runs (26 atoms, 168 k-points, spin-polarised): 37 s (bands at 19 k-points) and 50 s (bands at 74 k-points) on 16 vCPUs (AMD EPYC).", "Together these used 2.3 vCPU-hours."]}}